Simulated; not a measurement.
{"formula": "Ca28Ga11", "space_group": "Imm2", "property": "magnetic ground state among collinear orders", "method": {"name": "r²SCAN", "program": "dft", "known_error": "On metals with no moment on V to Ni or in an f shell in our tests, it told rightly whether a magnet has a net moment or is an antiferromagnet in 4 of 7, gave moments to 7 of 18 that have no magnetic order, and made weak magnets' moments several times too large. Its competing phases and elements may have used one too. Put on one zero, their energies agreed within 0.13 meV per atom in nine of ten, but about one magnetic run in fifty ended in another state."}, "notes": ["The moments are spins alone, and a site's is that within a sphere whose radius is about 0.4 of its atom's shortest bond.", "A label such as Ga2 counts that element's sites, in the structure's order.", "The polarisation is averaged over about 0.1 eV."], "caution": "Some of these results are doubtful; see the notes after them.", "values": {"magnetic_order": "ferromagnetic", "kind_of_order_is_decided_in_this_method": false, "net_moment_μB_per_formula_unit": 0.77, "magnetisation_T": 0.008, "site_moments_μB": {"Ga2": -0.08, "Ga4": -0.06, "Ga6": -0.04}, "spin_polarisation_at_fermi_level_percent": 66, "list_of_orders": [{"order": "parallel spins", "energy_meV_per_magnetic_atom": 0}, {"order": "no moments", "energy_meV_per_magnetic_atom": 3.5}]}, "structure": {"cell": {"a": 5.285, "b": 61.125, "c": 7.4}, "sites": [["Ca", "2a", 0, 0, 0], ["Ca", "2b", 0, 0.5, 0.1863], ["Ca", "4d", 0, 0.0434, 0.6151], ["Ca", "4d", 0, 0.0597, 0.0693], ["Ca", "4d", 0, 0.1174, 0.7683], ["Ca", "4d", 0, 0.137, 0.2132], ["Ca", "4d", 0, 0.1759, 0.8311], ["Ca", "4d", 0, 0.224, 0.2207], ["Ca", "4d", 0, 0.2379, 0.756], ["Ca", "4d", 0, 0.2941, 0.0771], ["Ca", "4d", 0, 0.3177, 0.6462], ["Ca", "4d", 0, 0.3528, 0.0339], ["Ca", "4d", 0, 0.4034, 0.6569], ["Ca", "4d", 0, 0.4172, 0.1283], ["Ca", "4d", 0, 0.4704, 0.7802], ["Ga", "2a", 0, 0, 0.4082], ["Ga", "4d", 0, 0.0908, 0.4034], ["Ga", "4d", 0, 0.18, 0.4236], ["Ga", "4d", 0, 0.273, 0.4595], ["Ga", "4d", 0, 0.3605, 0.4389], ["Ga", "4d", 0, 0.4567, 0.3837]], "relaxed_in": "r²SCAN", "starting_structure": "a calculated one from the Materials Project"}, "ground_state": {"method": "r²SCAN", "program": "dft", "energy_above_hull_meV_per_atom": 0}, "notes_on_the_results": {"notes": ["By their coarse meshes of k-points, the list's energies can be several meV off.", "The magnetic order is undecided, since no order with opposed spins was tried. The values are for parallel spins. DFT often gives a metal weak moments that the real one lacks, so this one's may not be real.", "This is the lowest state found from two collinear starts. The list's distances and energies, per magnetic atom, are from rougher runs with fewer k-points, on the structure relaxed from parallel spins. With the full k-points, and relaxed only where that promised a gain, the best other state lies 3.4 meV per magnetic atom higher. The atoms that count as magnetic here are 6/11 of the Ga."]}}